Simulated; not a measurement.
{"property": "capture of carriers at a defect's level", "host": "β-Si₃N₄", "formula": "Si3N4", "space_group": "P6_3/m", "defect": "C on a site of Si next to O on a site of N", "symbol": "C_Si–O_N", "level": "(0/-1)", "lies_on": "site 1 of N's 2 kinds (3 Si at a mean 1.73 Å in the crystal)", "method": "Every value is calculated by DFT, and not measured, in our plane-wave PAW DFT code. Each is under its method's name: the screened hybrid HSE06; DD-r²SCAN, which is r²SCAN with a share of 1/ε∞ = 0.248 of unscreened exact exchange; the middle-range hybrid HISS; or plain r²SCAN, whose gap is too narrow. The cell has 168 sites, on r²SCAN's lattice, with one mean-value k-point and smooth cutoffs centred on 510 eV (HSE06 and HISS) and 540 eV (DD-r²SCAN and r²SCAN). Each charge's start came from a search of many sites, shapes and spins in r²SCAN and HSE06, on an earlier build. HSE06 relaxed those starts. To find two states that a downhill path joins, one charge's structure is then given the other charge and relaxed. Each method relaxed both states at those spins, and followed each along the line through the minima, with closed shells kept unpolarised. Lower electronic states were searched for at both minima's structures, and not at the other points. The points take a looser SCF tolerance than the default, which moved a test's energy by under 0.2 meV. Where the carrier leaves its orbital on the defect, the difference of the two curves is extended as a straight line. Levels have Kumagai and Oba's correction (Phys. Rev. B 89, 195205), and count from that method's own band edges. The ions beyond the cell are added, as a second vibration that a point charge displaces, to the relaxation energies, Huang–Rhys factors, light, barriers and cross-sections. Cross-sections follow Alkauskas, Yan and Van de Walle (Phys. Rev. B 90, 075202), on each method's anharmonic curves. All take HSE06's electron–phonon coupling with the bands within 26 meV of the edge, uncorrected for the cell's charge, and a point charge's Sommerfeld factor at HSE06's harmonic mean mass. That analysis is by our own code. There is no spin–orbit coupling, dispersion term, vibrational entropy or narrowing of the gap by vibrations.", "lab_check": {"result": "This kind missed most of the marks that were set before it was compared with measurements. Only its levels passed. The figures are HSE06's, mostly for Si, Ge and GaN, and no gate oxide or silicon nitride was checked.", "levels": "Passed in HSE06 and DD-r²SCAN, and missed in the other two. 55 of 57 were found, and missed by 0.13 eV on average (10% of the gap), and by up to 0.67. DD-r²SCAN's missed by 0.13, HISS's by 0.18 and r²SCAN's by 0.28. Differences within a host missed by 0.14 eV, which is 90% of their mean size, though those over 0.2 eV had the right sign in 93% of pairs. The only three in oxides (Ga₂O₃ and ZnO) were all about 0.4 eV too shallow (34 to 71% of their depth). HSE06's gaps of GaN and AlN are 8% too narrow, and the other hybrids' 5 to 16% too wide. Oxides' gaps may be further off.", "relaxation_energies": "Missed. 20 were too large by 0.17 eV on average (53% of the measured mean), as an offset and not a factor, and the other hybrids' were larger still. In GaN about 0.07 eV of that comes from how the measured ones are defined. Changes within a host were good to 28%, and those over 0.1 eV had the right sign in 96% of pairs. Ten phonon energies were 37% too low, largely as they leave out the ions beyond the cell.", "light": "Missed. All 16 energies were too low, by 0.45 eV on average (17%; DD-r²SCAN's missed by 12% and HISS's by 11%) and by up to 1.3 in ZnO, though changes over 0.2 eV within a host all had the right sign. Ten widths in GaN were within 11% on average, but their order was unreliable.", "cross_sections": "Missed badly. 30 of 44 got a value. The 16 that release under three times their relaxation energy were off by a median factor of 10, and by up to 10⁵. The other 14 were off by a median factor of about 6,000, and by up to 10¹⁰ or more, nearly all too low, as were all 7 at attractive centres.", "barriers": "Missed. The cross-sections' own had a value for only 11, which missed by 0.02 eV on average, or as much as their size. Of the 16 classical barriers on the curves, 8 were under 0.1 eV, and the rest were 0.12 to 2.3 eV. So a high barrier or a small cross-section here doesn't show that the real capture is slow."}, "known_error": "A random sample, of 69 levels of 25 defects, was repeated in HSE06 in a cell about twice as large, at one k-point. In gaps over 2 eV the levels moved by 0.3% of the gap on average, the relaxation energies by 1.5% of their mean and the barriers by 5% of theirs. In narrower gaps those were 1.3%, 7% and 27%, the last mostly in a few cases. Cross-sections typically moved under twofold, but at worst by over 10⁵ (in Ge). By the later, fuller set of those repeats, about one in nine distances between the minima, and one in seven Huang–Rhys factors, moved by 10% or more. Searching 26 crossings in all coordinates changed their barriers by about 20% of their mean, and lowered 5 by over 0.1 eV. In a small cell, VASP's HSE06 repeated 172 sums of the two relaxation energies to 0.3% of their mean in the wider gaps, and to 0.5% in the narrower. In one more it ended in another electronic state, and was 55% higher. A barrier that rests on an extended curve is rough. Searching 61 defects again, with three times the random moves, found a lower state at 7 of their 183 stable charges (4%).", "definitions": "Q is the mass-weighted distance along the straight line from the higher charge's minimum (x = 0) to the lower's (x = 1). A charge's relaxation energy is its energy at the other's structure above its own minimum. Its phonon energy is from the cell's curvature along Q about that minimum, and its Huang–Rhys factor counts the phonons in its relaxation. A barrier on the curves is the least classical energy at which the two states meet, with the carrier at its band's edge. Tunnelling or a crossing off the line can make a real activation energy far lower, and a repulsive centre's field adds to it. Marcus's is (released − λ)²/4λ, for the mean relaxation energy λ, where the two are within twofold. A capture is inverted if it releases more than the final charge's relaxation energy. Light's energies are vertical ones, between the level and that band's edge. They're given where they lie in the gap and both charges keep the carrier on the defect, and don't show that it glows. A width is at half height, for a Gaussian. It takes one vibration along the line for all those in the cell, and so is narrower than they would give wherever soft and stiff ones both take part. A cross-section is for direct capture by many phonons alone, into one final structure, and is the coefficient over √(3kT/m), with the density-of-states mass. It leaves out capture through excited or hydrogen-like states, other vibrations, Auger capture and light, so a real one can be far larger. The carrier is taken to be in its band, though many oxides trap holes by themselves. A host's atom between the sites, with an empty site beside it, has sometimes just swung aside by about 1 Å, with its bonds whole. A small v is a vacancy.", "notes_with_values_in_HSE06_unless_they_name_another_method": ["Some of these results are doubtful; see the notes after them."], "band_gap_eV": {"HSE06": 5.77, "DD-r²SCAN": 6.95, "HISS": 6.62, "r²SCAN": 4.99}, "level_above_valence_band_eV": {"HSE06": 4.45, "DD-r²SCAN": 5.06, "HISS": 5.12, "r²SCAN": 3.72}, "distance_between_the_minima_u½Å": {"HSE06": 1.53, "DD-r²SCAN": 1.55, "HISS": 1.51, "r²SCAN": 1.59}, "longest_move_of_an_atom_Å": {"HSE06": 0.39, "DD-r²SCAN": 0.4, "HISS": 0.39, "r²SCAN": 0.41}, "part_of_each_relaxation_energy_from_ions_beyond_the_cell_eV": 0.21, "states": [{"charge": 0, "net_spin_μB": 1, "structure_in_HSE06": "One O lies on a 3-fold site of N, with 2 Si at 1.63 to 1.64 Å. One C lies 0.84 Å from a 4-fold site of Si, with 3 N at 1.43 to 1.46 Å. Those two atoms are 2.80 Å apart.", "relaxation_energy_eV": {"HSE06": 1.6, "DD-r²SCAN": 1.75, "HISS": 1.67, "r²SCAN": 1.68}, "phonon_energy_meV": {"HSE06": 56, "DD-r²SCAN": 60, "HISS": 58, "r²SCAN": 58}, "Huang_Rhys_factor": {"HSE06": 26.0, "DD-r²SCAN": 27.0, "HISS": 27.0, "r²SCAN": 27.0}}, {"charge": -1, "net_spin_μB": 0, "structure_in_HSE06": "One O lies on a 3-fold site of N, with 2 Si at 1.63 Å. One C lies between the sites, with 3 N at 1.51 to 1.62 Å. A 4-fold site of Si is empty, 1.96 Å from the O and 1.23 Å from the C. Those two atoms are 3.18 Å apart.", "relaxation_energy_eV": {"HSE06": 1.14, "DD-r²SCAN": 1.3, "HISS": 1.26, "r²SCAN": 1.17}, "phonon_energy_meV": {"HSE06": 71, "DD-r²SCAN": 73, "HISS": 75, "r²SCAN": 69}, "Huang_Rhys_factor": {"HSE06": 15.0, "DD-r²SCAN": 16.0, "HISS": 16.0, "r²SCAN": 16.0}}], "electron_capture": {"reaction": "C_Si–O_N(0) + e⁻ → C_Si–O_N(-1)", "centre": "neutral", "energy_released_eV": {"HSE06": 1.32, "DD-r²SCAN": 1.89, "HISS": 1.51, "r²SCAN": 1.27}, "barrier_on_the_curves_eV": {"HSE06": 0.01, "HISS": 0.02, "r²SCAN": 0.0}, "Marcus's_barrier_eV": {"HSE06": 0.0, "DD-r²SCAN": 0.02, "HISS": 0.0, "r²SCAN": 0.0}, "emitted_light_eV": {"HSE06": 0.18, "DD-r²SCAN": 0.59, "HISS": 0.25, "r²SCAN": 0.09}, "absorbed_light_that_frees_the_carrier_eV": {"HSE06": 2.92, "DD-r²SCAN": 3.64, "HISS": 3.18, "r²SCAN": 2.94}, "direct_multiphonon_cross_section_at_300_K_cm²": {"HSE06": 3.7e-15, "DD-r²SCAN": 5.2e-16, "HISS": 3e-15, "r²SCAN": 4.6e-15}, "its_range_among_the_hybrids_in_decades": 0.9, "in_HSE06": {"coupling_eV_per_u½Å": 0.03, "coupling_taken_at": "C_Si–O_N(-1)", "Sommerfeld_factor_at_300_K": 1.0, "coefficient_at_300_K_cm³_per_s": 5.1e-08, "cross_section_cm²": {"150 K": 5e-15, "450 K": 3.1e-15}, "its_activation_energy_near_300_K_eV": -0.01}}, "hole_capture": {"reaction": "C_Si–O_N(-1) + h⁺ → C_Si–O_N(0)", "centre": "attractive", "energy_released_eV": {"HSE06": 4.45, "DD-r²SCAN": 5.06, "HISS": 5.12, "r²SCAN": 3.72}, "barrier_rests_on_an_extended_curve_in": "DD-r²SCAN, HISS and r²SCAN", "Marcus's_barrier_eV": {"HSE06": 1.73, "DD-r²SCAN": 2.05, "HISS": 2.27, "r²SCAN": 0.92}, "emitted_light_eV": {"HSE06": 2.85, "DD-r²SCAN": 3.31, "HISS": 3.44, "r²SCAN": 2.04}, "its_width_at_0_K_eV": {"HSE06": 0.89, "DD-r²SCAN": 0.92, "HISS": 0.92, "r²SCAN": 0.88}, "absorbed_light_that_frees_the_carrier_eV": {"HSE06": 5.59, "DD-r²SCAN": 6.36, "HISS": 6.37, "r²SCAN": 4.89}, "doubts_on_the_cross_section": "With the coupling at C_Si–O_N(-1) instead, HSE06 gives 2.1e-22 cm². An attractive centre often captures much faster through its hydrogen-like states.", "direct_multiphonon_cross_section_at_300_K_cm²": {"HSE06": 1.6e-23, "DD-r²SCAN": "under 1e-24", "HISS": "under 1e-24", "r²SCAN": 5.3e-20}, "in_HSE06": {"coupling_eV_per_u½Å": 0.0048, "coupling_taken_at": "C_Si–O_N(0)", "Sommerfeld_factor_at_300_K": 21.0, "coefficient_at_300_K_cm³_per_s": 1.8e-16, "cross_section_cm²": {"150 K": 1.2e-23, "450 K": 5.3e-23}, "its_activation_energy_near_300_K_eV": 0.05}}, "agreement_between_methods": {"the_level_lies": {"in the gap's upper half": "HSE06, DD-r²SCAN, HISS and r²SCAN"}, "the_lower_barrier_on_the_curves_is": {"the electron's": "HSE06, DD-r²SCAN, HISS and r²SCAN"}, "the_electron's_capture_is": {"inverted": "HSE06, DD-r²SCAN, HISS and r²SCAN"}, "the_hole's_capture_is": {"inverted": "HSE06, DD-r²SCAN, HISS and r²SCAN"}, "range_of_λ_among_the_hybrids_as_percent_of_its_mean": 11}, "atoms_in_HSE06": {"orbital_that_takes_the_carrier": "By Löwdin's projections at x = 0.5 and one k-point, which can make like atoms differ, it has 63% on C1 (mostly p), 7% on N1 (mostly p), 5% on N2 (mostly p) and 5% on N3 (mostly p), and 2% on the half of the atoms that is furthest from the defect.", "bonds_and_near_distances_that_change_most_Å_from_0_to_-1": ["N2–C1 1.463 → 1.624", "N3–C1 1.463 → 1.624", "N1–C1 1.434 → 1.507", "N3–Si5 1.782 → 1.730", "Si4–N2 1.782 → 1.730", "N2–Si3 1.762 → 1.724"], "columns": "atom | place at x = 0, in Å from the defect's middle | move to x = 1, in Å | moments at x = 0 and 1, in μB | Bader charges likewise", "nearest_atoms": ["O1 | -1.16 0.79 0.00 | 0.00 0.00 0.00 | 0.00 0.00 | -1.68 -1.68", "C1 | 1.16 -0.79 0.00 | 0.37 -0.14 0.00 | 0.52 0.00 | 1.03 0.50", "N1 | 1.78 0.50 0.00 | -0.02 0.06 0.00 | 0.09 0.00 | -1.93 -1.97", "N2 | 0.64 -1.31 1.27 | 0.00 -0.01 0.04 | 0.08 0.00 | -1.90 -1.98", "N3 | 0.64 -1.31 -1.27 | 0.00 -0.01 -0.04 | 0.08 0.00 | -1.90 -1.98", "Si1 | -0.80 2.39 0.00 | 0.01 -0.01 0.00 | 0.00 0.00 | 3.23 3.23", "Si2 | -2.59 0.00 0.00 | 0.01 0.00 0.00 | 0.00 0.00 | 3.23 3.23", "Si3 | 0.66 -3.06 1.42 | 0.00 0.02 0.00 | 0.02 0.00 | 3.18 3.18", "N4 | 1.47 -3.60 0.00 | -0.05 -0.07 0.00 | 0.01 0.00 | -2.39 -2.39", "Si4 | 0.44 -0.38 2.78 | 0.01 -0.02 -0.02 | 0.03 0.00 | 3.17 3.16", "Si5 | 0.44 -0.38 -2.78 | 0.01 -0.02 0.02 | 0.03 0.00 | 3.17 3.16"]}, "curves_in_HSE06": {"columns": "x | Q in u½Å | the cell's energy in eV above its own minimum, of C_Si–O_N(0) | of C_Si–O_N(-1). Brackets mark a point that the curve leaves out, as one charge's electrons are changing their state there or before it, and a dash one that wasn't obtained.", "points": ["-1.81 | -2.78 | 2.630 | –", "-1.49 | -2.27 | 1.560 | (2.998)", "-0.98 | -1.51 | 0.579 | 2.072", "-0.35 | -0.54 | 0.085 | 1.351", "0.00 | 0.00 | 0.000 | 0.930", "0.25 | 0.38 | 0.066 | 0.605", "0.50 | 0.77 | 0.300 | 0.303", "0.75 | 1.15 | 0.740 | 0.083", "1.00 | 1.53 | 1.394 | 0.000", "1.63 | 2.50 | 3.850 | 0.600", "1.97 | 3.01 | 5.412 | 1.381", "2.35 | 3.59 | (6.796) | 2.559"]}, "host_crystal": {"primitive_cell_Å": ["0.0000 0.0000 -2.9061", "3.8027 -6.5865 0.0000", "-7.6055 0.0000 0.0000"], "supercell_matrix": [[0, 2, 1], [0, 1, -1], [-4, -1, 0]], "nearest_image_Å": 13.2, "means_over_directions_in_r²SCAN": {"optical_permittivity": 4.02, "static_permittivity": 7.75, "mean_longitudinal_optical_phonon_meV": 130}, "masses_of_one_band_and_valley_in_HSE06": {"electron": {"density_of_states": 0.71, "harmonic_mean": 0.47}, "hole": {"density_of_states": 1.0, "harmonic_mean": 0.96}}}, "notes_on_the_results": {"notes_with_values_in_HSE06_unless_they_name_another_method": ["This C_Si–O_N(-1) lies 0.60 eV above the lowest that was found at that charge, which lies on site 2 of N's 2 kinds (3 Si at a mean 1.74 Å in the crystal). The level between the two charges' lowest states, which needs a change of site, is at 3.85 eV from the valence band's edge.", "In C_Si–O_N(-1), C has left its site."]}, "run_times": ["HSE06 relaxation and search for lower electronic states in our DFT code, 4 runs (168 atoms): 17 to 22 s each on one H100.", "HSE06 in our DFT code: both charges' relaxations, the points of both curves, and the searches for lower electronic states (168 atoms): 131 s on one H100.", "HSE06 relaxation of the perfect supercell, and band edges in the primitive cell, in our DFT code (168 atoms): 12 s on one H200.", "HSE06 electron–phonon couplings with the band edges in our DFT code (168 atoms): 110 s on one H100.", "DD-r²SCAN in our DFT code: both charges' relaxations, the points of both curves, and the searches for lower electronic states (168 atoms): 178 s on one H100.", "DD-r²SCAN relaxation of the perfect supercell, and band edges in the primitive cell, in our DFT code (168 atoms): 16 s on one H200.", "HISS in our DFT code: both charges' relaxations, the points of both curves, and the searches for lower electronic states (168 atoms): 179 s on one H100.", "HISS relaxation of the perfect supercell, and band edges in the primitive cell, in our DFT code (168 atoms): 27 s on one H200.", "r²SCAN in our DFT code: both charges' relaxations, the points of both curves, and the searches for lower electronic states (168 atoms): 614 s on 32 vCPUs (AMD EPYC 9755).", "r²SCAN relaxation of the perfect supercell, and band edges in the primitive cell, in our DFT code (168 atoms): 9 s on 32 vCPUs (AMD EPYC)."]}